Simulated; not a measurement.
{"material": "amorphous SiO₂/largely crystalline HfO₂ with an oxide layer of 75% Nb and 25% Dy", "family": "dipole layers between amorphous silica and largely crystalline hafnia", "design": {"dopant": "Dy", "codopant": "Nb", "share": 75}, "added_cations_1e14_per_cm2": {"Dy": 1.81, "Nb": 5.44}, "method": "Learned potentials made this structure. NEP89 quenched the two films, and PET-MAD relaxed them, and then, with every mass set to 25 u, melted the middle of the stack at 5000 K, held it at 3200 K for 4.5 ps, cooled it to 1400 K in 9 ps and then to 100 K, and relaxed it. r²SCAN in our DFT code at 500 eV (PAW, Γ point, dipole correction) then relaxed it for up to 12 steps, towards 0.12 eV/Å. Atoms tagged 0 stayed where the potentials put them, and those tagged 2 moved as one body. The undoped stacks' and crystalline oxides' values were calculated beforehand in our DFT code, with the same PAW files. A threshold shift is the vacuum step of a blank, which is the same stack with a layer of HfO₂, less this stack's. The learned potential is poor for open 4f shells, so it melted Y in place of Dy, and only the DFT relaxation tells the two apart. There Dy is trivalent, with its 4f electrons held in the core, so their levels are left out of the gap.", "check_against_measurements": "This method missed its check: for six elements, differences between mean shifts were 0.32 V off, where 0.25 was allowed and predicting no change gives 0.44. That supports a large change's direction, and not its size. The other quantities are unchecked. Measured with Dy alone, in other stacks: about −0.25 V from a 1 nm cap, of which an unknown share reached the interface (Van Elshocht et al., Journal of Vacuum Science and Technology B 27, 209, 2009). No measured shift was compared for Nb.", "limits": "There is no silicon channel, gate metal or fixed charge, and the layer was put at the interface by hand. The potentials have no explicit long-range electrostatics. PET-MAD's energies favour large dipoles more than r²SCAN's do, so it probably exaggerates differences between layers. The slab's free faces can set its gap. The melt's height is fixed by an assumed volume for each oxide, which the added thickness mostly repeats.", "note": "This is one small glass. Its step scatters from glass to glass by 0.6 to 1.2 V, depending on the layer, so only the mean of many is a prediction. A state's shares are as our DFT code divides it among the atoms, and another division would give other shares.", "caution": "Some of these results are doubtful; see the notes after them.", "zero_of_the_shifts": "The blank only adds HfO₂ to HfO₂, which should shift nothing, yet its vacuum step lies 0.26 ± 0.05 V from that of the stack with no layer, for an unknown cause. So the zero of these shifts is unsure by about that much, and those from the blank were mostly more negative than the measured ones. This layer's mean shift is negative from the blank and positive from the stack with no layer, so the calculation doesn't show which way it moves a threshold.", "threshold_shift_of_all_cells_V": {"mean": -0.151, "standard_error": 0.07, "cells": 128, "mean_from_the_stack_with_no_layer": 0.113}, "r2SCAN": {"vacuum_step_hafnia_less_silica_eV": -0.713, "slab_gap_eV": 3.074, "highest_filled_state_shares": {"O": 0.95, "Si": 0.0, "Hf": 0.05, "Nb": 0.0, "Dy": 0.0}, "lowest_empty_state_shares": {"O": 0.32, "Si": 0.03, "Hf": 0.0, "Nb": 0.65, "Dy": 0.0}, "threshold_shift_V": -0.304, "largest_force_left_eV_per_angstrom": 0.094, "dopants": {"Dy": {"effective_coordination_number": 5.62, "oxygen_bond_angstrom": 2.254, "share_of_its_oxygens_on_Si": 0.5, "share_of_its_oxygens_on_Hf": 0.5}, "Nb": {"effective_coordination_number": 4.85, "oxygen_bond_angstrom": 1.937, "share_of_its_oxygens_on_Si": 0.32, "share_of_its_oxygens_on_Hf": 0.56}}, "Si_O_Si_bridges": 42, "oxygens_on_one_Si": 12, "O_O_bonds": 0}, "structure_from_the_learned_potentials": {"cell_angstrom": [10.5, 10.5, 30.0], "elements": "O Si O O O Si Si Si Si O O Si O O O O Si O O O O O O Si O Si O O O O O Si O O O O Si O O Si O O Si O Si Si O O O Si Si Si Si O Si Si O Si O O O Si Si O O O O O O O O O O Hf O O O Hf Hf Hf O O O Hf O O O O Hf Hf Hf Hf O Hf Hf O O O O O Hf Hf O O O Hf Hf Hf O O O O O O O Hf O O O O O O O Hf O O Hf Hf Hf O O Hf O O O O Hf O O O O O O Hf O Nb O Nb O O O O Dy O O Nb Nb Dy O O O O O Nb O O O Nb O O", "tags": "10011101111111000001100011010111011110101011100001010001110100000111000122221112212121111111212211222121222122221112111221121212211122112211221211111111111111111111111111", "positions_angstrom": [[5.076, 9.757, 12.546], [4.524, 10.298, 6.019], [1.972, 4.996, 6.565], [3.691, 10.473, 10.269], [0.788, 5.233, 13.924], [2.768, 1.741, 14.177], [3.104, 3.962, 7.135], [9.806, 5.175, 14.629], [5.977, 7.377, 9.985], [0.716, 8.157, 10.691], [7.126, 4.004, 18.809], [0.878, 9.042, 12.037], [3.296, 1.078, 12.789], [7.345, 4.842, 11.04], [4.598, 0.019, 7.657], [3.506, 0.895, 5.356], [0.924, 6.164, 7.03], [7.426, 4.479, 6.412], [9.435, 8.549, 8.729], [8.435, 8.378, 17.011], [6.556, 7.603, 11.527], [1.912, 10.171, 6.961], [0.801, 6.593, 8.599], [9.848, 1.529, 6.363], [3.298, 5.912, 13.991], [4.903, 5.914, 14.252], [3.828, 8.836, 5.795], [7.959, 10.03, 12.178], [4.62, 3.964, 6.468], [2.243, 4.258, 15.901], [4.793, 6.267, 9.918], [10.326, 7.444, 9.578], [3.237, 8.404, 8.314], [6.713, 2.92, 12.671], [5.573, 5.176, 12.998], [10.318, 6.42, 18.587], [3.638, 10.272, 11.916], [7.57, 10.186, 7.612], [5.091, 5.258, 15.707], [2.565, 8.672, 6.839], [0.118, 10.464, 11.707], [9.697, 3.078, 6.77], [8.224, 2.639, 13.204], [9.135, 6.608, 14.845], [6.11, 4.182, 11.872], [2.15, 1.126, 6.239], [9.974, 0.565, 7.676], [9.91, 5.659, 6.646], [6.497, 2.114, 6.999], [4.723, 4.706, 9.462], [7.138, 0.727, 6.429], [9.116, 0.481, 11.448], [8.919, 4.444, 7.118], [8.658, 4.427, 8.736], [4.135, 9.626, 8.942], [8.125, 5.531, 9.804], [5.467, 8.808, 9.477], [2.268, 4.711, 14.348], [6.092, 4.233, 8.614], [2.49, 9.199, 12.196], [2.488, 2.455, 7.135], [8.942, 10.105, 8.494], [6.124, 3.7, 7.071], [1.508, 7.546, 6.356], [8.492, 1.073, 5.584], [7.185, 6.709, 9.142], [8.703, 0.336, 9.902], [9.387, 6.376, 10.354], [3.309, 4.565, 8.6], [6.03, 0.002, 5.483], [0.724, 1.404, 5.506], [4.886, 3.84, 10.837], [3.491, 2.741, 22.826], [5.241, 3.858, 23.108], [10.494, 5.268, 22.626], [5.235, 5.229, 24.576], [3.538, 8.452, 18.977], [7.048, 0.028, 20.447], [7.005, 5.192, 20.531], [6.994, 1.275, 24.217], [6.992, 0.018, 22.635], [8.778, 0.351, 19.085], [1.74, 10.478, 24.589], [1.943, 0.481, 16.824], [6.989, 7.992, 22.818], [6.986, 6.462, 18.907], [1.74, 9.412, 21.013], [1.508, 9.031, 16.752], [8.085, 0.15, 17.184], [3.339, 10.36, 20.21], [0.016, 5.382, 20.448], [1.605, 2.476, 19.43], [3.48, 5.269, 22.626], [8.686, 2.594, 19.295], [8.745, 3.856, 23.11], [8.738, 5.231, 24.577], [9.86, 0.092, 16.269], [1.879, 6.446, 17.123], [8.747, 10.479, 24.587], [5.242, 10.479, 24.59], [5.239, 9.109, 23.117], [3.494, 5.174, 20.404], [3.488, 0.017, 22.633], [2.57, 4.202, 18.663], [10.494, 2.742, 22.828], [3.485, 6.52, 24.211], [1.742, 3.859, 23.114], [10.468, 10.351, 20.433], [10.493, 0.019, 22.629], [10.488, 7.993, 22.821], [5.245, 2.422, 24.637], [1.734, 7.672, 24.641], [8.769, 4.088, 20.921], [5.225, 4.186, 20.952], [10.405, 1.85, 20.34], [3.493, 1.272, 24.217], [6.936, 8.886, 19.101], [5.291, 3.13, 17.169], [7.404, 1.895, 20.586], [1.744, 2.421, 24.644], [5.239, 7.669, 24.639], [7.43, 5.62, 16.469], [3.275, 1.783, 20.273], [6.986, 6.522, 24.206], [6.384, 0.316, 16.015], [6.984, 5.268, 22.622], [1.576, 7.819, 18.539], [8.74, 9.11, 23.113], [10.494, 1.27, 24.217], [9.02, 2.025, 11.909], [5.159, 6.776, 20.738], [8.71, 7.773, 19.195], [6.996, 2.742, 22.823], [8.735, 7.671, 24.638], [5.182, 9.573, 20.77], [1.736, 4.038, 21.0], [1.737, 9.11, 23.114], [3.487, 7.992, 22.827], [1.521, 0.346, 18.972], [6.24, 0.799, 18.524], [1.738, 5.23, 24.588], [8.743, 2.422, 24.644], [8.706, 9.294, 20.993], [10.488, 6.523, 24.211], [8.981, 4.013, 13.794], [5.34, 7.768, 19.182], [3.641, 1.319, 15.528], [5.922, 4.896, 17.474], [8.804, 6.553, 20.743], [2.71, 3.296, 13.676], [10.125, 4.486, 16.11], [0.293, 8.48, 13.386], [9.956, 2.239, 15.651], [3.714, 0.352, 17.89], [8.335, 1.609, 14.395], [6.692, 8.874, 12.908], [1.194, 4.761, 17.395], [10.207, 8.58, 15.36], [5.763, 7.761, 17.05], [10.47, 3.958, 18.931], [8.475, 2.139, 17.285], [1.886, 6.504, 20.172], [7.719, 8.785, 14.52], [7.131, 7.385, 15.902], [1.152, 2.306, 17.368], [10.427, 8.821, 19.078], [1.344, 1.2, 14.787], [5.181, 1.246, 17.056], [4.598, 5.782, 18.548], [5.749, 7.347, 14.275]]}, "structure_after_r2SCAN": {"cell_angstrom": [10.5, 10.5, 30.0], "elements": "O Si O O O Si Si Si Si O O Si O O O O Si O O O O O O Si O Si O O O O O Si O O O O Si O O Si O O Si O Si Si O O O Si Si Si Si O Si Si O Si O O O Si Si O O O O O O O O O O Hf O O O Hf Hf Hf O O O Hf O O O O Hf Hf Hf Hf O Hf Hf O O O O O Hf Hf O O O Hf Hf Hf O O O O O O O Hf O O O O O O O Hf O O Hf Hf Hf O O Hf O O O O Hf O O O O O O Hf O Nb O Nb O O O O Dy O O Nb Nb Dy O O O O O Nb O O O Nb O O", "tags": "10011101111111000001100011010111011110101011100001010001110100000111000122221112212121111111212211222121222122221112111221121212211122112211221211111111111111111111111111", "positions_angstrom": [[4.982, 9.832, 12.478], [4.524, 10.298, 6.019], [1.972, 4.996, 6.565], [3.618, 10.472, 10.228], [0.555, 5.272, 13.762], [2.53, 1.784, 14.031], [3.104, 3.962, 7.135], [9.583, 5.19, 14.48], [5.977, 7.38, 9.956], [0.69, 8.16, 10.689], [6.815, 4.0, 18.639], [0.813, 9.044, 12.036], [3.132, 1.14, 12.665], [7.3, 4.835, 11.022], [4.598, 0.019, 7.657], [3.506, 0.895, 5.356], [0.924, 6.164, 7.03], [7.426, 4.479, 6.412], [9.435, 8.549, 8.729], [8.135, 8.385, 16.876], [6.551, 7.612, 11.489], [1.912, 10.171, 6.961], [0.801, 6.593, 8.599], [9.848, 1.529, 6.363], [3.096, 5.935, 13.765], [4.692, 5.958, 14.079], [3.828, 8.836, 5.795], [7.888, 10.052, 12.124], [4.62, 3.964, 6.468], [2.003, 4.353, 15.75], [4.793, 6.273, 9.903], [10.315, 7.437, 9.576], [3.237, 8.404, 8.314], [6.568, 2.871, 12.582], [5.469, 5.173, 12.922], [10.006, 6.409, 18.431], [3.533, 10.312, 11.869], [7.57, 10.186, 7.612], [4.843, 5.328, 15.545], [2.565, 8.672, 6.839], [0.055, 10.467, 11.705], [9.697, 3.078, 6.77], [8.066, 2.588, 13.114], [8.873, 6.603, 14.678], [6.033, 4.176, 11.817], [2.15, 1.126, 6.239], [9.974, 0.565, 7.676], [9.91, 5.659, 6.646], [6.497, 2.114, 6.999], [4.713, 4.716, 9.44], [7.138, 0.727, 6.429], [9.06, 0.488, 11.424], [8.919, 4.444, 7.118], [8.658, 4.427, 8.736], [4.135, 9.626, 8.942], [8.104, 5.526, 9.798], [5.468, 8.819, 9.466], [2.042, 4.764, 14.189], [6.092, 4.233, 8.614], [2.422, 9.215, 12.199], [2.488, 2.455, 7.135], [8.942, 10.105, 8.494], [6.124, 3.7, 7.071], [1.508, 7.546, 6.356], [8.492, 1.073, 5.584], [7.18, 6.704, 9.112], [8.681, 0.351, 9.876], [9.366, 6.372, 10.347], [3.309, 4.565, 8.6], [6.03, 0.002, 5.483], [0.724, 1.404, 5.506], [4.824, 3.822, 10.786], [3.135, 2.726, 22.639], [4.885, 3.843, 22.92], [10.138, 5.253, 22.438], [4.878, 5.214, 24.389], [3.214, 8.463, 18.811], [6.71, 0.024, 20.258], [6.673, 5.173, 20.356], [6.638, 1.26, 24.03], [6.635, 0.003, 22.448], [8.439, 0.346, 18.888], [1.384, 10.464, 24.402], [1.683, 0.479, 16.661], [6.632, 7.977, 22.631], [6.645, 6.439, 18.739], [1.388, 9.386, 20.814], [1.256, 9.036, 16.626], [7.826, 0.189, 16.962], [3.0, 10.365, 20.055], [-0.322, 5.365, 20.276], [1.276, 2.471, 19.25], [3.123, 5.254, 22.438], [8.355, 2.588, 19.12], [8.388, 3.842, 22.923], [8.382, 5.216, 24.39], [9.645, 0.095, 16.135], [1.537, 6.513, 16.948], [8.39, 10.464, 24.4], [4.885, 10.464, 24.403], [4.882, 9.094, 22.93], [3.154, 5.153, 20.229], [3.132, 0.002, 22.446], [2.277, 4.199, 18.502], [10.137, 2.727, 22.641], [3.128, 6.505, 24.024], [1.385, 3.844, 22.927], [10.124, 10.346, 20.244], [10.137, 0.004, 22.442], [10.131, 7.978, 22.634], [4.889, 2.407, 24.45], [1.377, 7.657, 24.453], [8.443, 4.067, 20.736], [4.884, 4.18, 20.763], [10.075, 1.838, 20.146], [3.136, 1.257, 24.03], [6.603, 8.857, 18.948], [5.035, 3.163, 16.964], [7.075, 1.885, 20.404], [1.388, 2.406, 24.457], [4.883, 7.654, 24.452], [7.191, 5.63, 16.351], [2.933, 1.784, 20.11], [6.63, 6.507, 24.019], [6.097, 0.337, 15.824], [6.628, 5.253, 22.434], [1.26, 7.845, 18.409], [8.383, 9.095, 22.926], [10.137, 1.255, 24.03], [8.931, 2.039, 11.842], [4.844, 6.786, 20.584], [8.379, 7.765, 19.034], [6.639, 2.728, 22.636], [8.378, 7.656, 24.451], [4.842, 9.571, 20.582], [1.38, 4.022, 20.815], [1.381, 9.095, 22.927], [3.13, 7.977, 22.64], [1.207, 0.341, 18.788], [5.959, 0.804, 18.333], [1.382, 5.215, 24.4], [8.386, 2.407, 24.457], [8.371, 9.286, 20.801], [10.131, 6.508, 24.024], [8.789, 3.966, 13.71], [5.004, 7.766, 19.031], [3.393, 1.352, 15.375], [5.629, 4.937, 17.316], [8.458, 6.534, 20.569], [2.462, 3.337, 13.537], [9.886, 4.521, 15.964], [0.2, 8.464, 13.362], [9.754, 2.268, 15.521], [3.437, 0.384, 17.731], [8.155, 1.534, 14.28], [6.582, 8.926, 12.828], [0.914, 4.809, 17.249], [9.982, 8.546, 15.301], [5.466, 7.732, 16.887], [10.165, 3.958, 18.738], [8.222, 2.157, 17.094], [1.559, 6.491, 20.013], [7.543, 8.815, 14.447], [6.858, 7.379, 15.765], [0.905, 2.316, 17.185], [10.083, 8.818, 18.889], [1.106, 1.22, 14.613], [4.902, 1.273, 16.874], [4.27, 5.787, 18.389], [5.53, 7.396, 14.109]]}, "notes_on_the_results": {"known_limit": "Where our DFT code holds a lanthanide's 4f shell in the core, it uses pslibrary's PAW files with an added f projector. That projector was set by agreement with VASP, so a repeat in VASP isn't wholly independent. "}, "run_times": ["melt and quench of 2 cells with the learned potential PET-MAD, 64 runs (170 atoms): 2,602 to 6,623 s each on 4 vCPUs (AMD EPYC, Intel Xeon).", "r²SCAN relaxation in our DFT code, 128 runs (170 atoms): 112 to 731 s each on 16 vCPUs (AMD EPYC, Intel Xeon).", "HSE06 single point in our DFT code, 4 runs (170 atoms): 587 to 910 s each on 16 vCPUs (AMD EPYC, Intel Xeon)."]}